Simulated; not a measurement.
{"formula": "Sr2Bi2O5", "space_group": "Ima2", "property": "effective masses", "method": {"name": "r²SCAN without spin–orbit coupling or phonons, as the bare bands' conductivity masses, averaged over each edge's carriers at 300 K", "program": "The DFT code and BoltzTraP2 26.3.1", "known_error": "Without spin–orbit coupling, masses in compounds of Tl, Pb, Bi, Po or At can be far off, and in our tests on two lead chalcogenides were about four times the measured ones or more."}, "notes": ["A carrier's mass is the harmonic mean over directions.", "The distance to the next band is the least at one k-point, among the states within 0.1 eV of the edge.", "Spin–orbit coupling on its heavy atoms can change the masses markedly.", "Coordinates of k are in the reciprocal axes of the conventional cell.", "The remaining notes are on the crystal's structure and ground state.", "With spin–orbit coupling a gap in r²SCAN is usually too narrow, so it needn't be nearer the real one than the gap without."], "caution": "The crystal's structure or ground state is in some doubt; see the notes after the results.", "structure": {"cell": {"a": 15.73, "b": 6.331, "c": 6.457}, "sites": [["Sr", "8c", 0.1205, 0.0137, 0], ["Bi", "4a", 0, 0, 0.4674], ["Bi", "4b", 0.25, 0.5129, 0.0379], ["O", "4b", 0.25, 0.2064, 0.9247], ["O", "8c", 0.0456, 0.2093, 0.7039], ["O", "8c", 0.146, 0.6363, 0.8644]], "relaxed_in": "r²SCAN", "starting_structure": "a calculated one from the Alexandria database"}, "values": {"electron_mass_mₑ": 0.88, "electron_masses_by_direction_mₑ": {"along a": 0.5, "along c": 1.2, "along b": 1.7}, "electron_density_of_states_mass_mₑ": 1.6, "effective_density_of_conduction_states_at_300_K_per_cm3": 5e+19, "conduction_bottom_at": "zone-boundary point k = (0, 0.5, 0.5)", "distance_to_the_next_conduction_band_eV": 0.4, "hole_mass_mₑ": 0.54, "hole_masses_by_direction_mₑ": {"along b": 0.39, "along c": 0.54, "along a": 0.87}, "hole_density_of_states_mass_mₑ": 0.54, "effective_density_of_valence_states_at_300_K_per_cm3": 9.8e+18, "valence_top_at": "Γ", "distance_to_the_next_valence_band_eV": 0.94}, "ground_state": {"method": "r²SCAN", "program": "dft", "energy_above_hull_meV_per_atom": 121, "magnetic_order": "none"}, "notes_on_the_results": {"notes": ["The remaining notes are on the crystal's structure and ground state.", "The crystal lies 121 meV per atom above another structure of this formula, one from the Materials Project in space group Pnma.", "Without spin–orbit coupling, a wide gap in r²SCAN of an oxide of Bi is typically within about 10% of the measured edge of absorption."]}, "run_times": {"this_property": ["r²SCAN single point with band energies, 6 runs (18 atoms, 32 k-points): from 8 s (bands at 34 k-points) to 58 s (bands at 320 k-points) on 16 vCPUs, summing to 3.6 min.", "BoltzTraP2, band interpolation and Boltzmann transport (18 atoms, 3 bands, 621 irreducible k-points): 13 s on 4 vCPUs (Intel Xeon).", "Together these used 59 vCPU-minutes."]}}